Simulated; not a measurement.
{"formula": "LiPbMoF6", "space_group": "P-31c", "property": "refractive index and optical absorption", "method": {"name": "r²SCAN+U by independent particles, moved to HSE06's gap, without excitons, local fields, phonons or spin–orbit coupling", "program": "dft", "known_error": "We have no test on magnets, and in our tests on 54 other crystals with direct gaps over 1.2 eV, it missed the refractive index measured below the gap by 3% on average."}, "notes": ["In a magnet one shift for all transitions is crude, and those within an ion's own shell, which colour many such crystals, are missing. With Pb, spin–orbit coupling could lower the edge by anything from almost nothing to about 1.2 eV, and no value from this spectrum is corrected for that. If p, d or f levels of Pb form a band edge, spin–orbit coupling mixes them, which can brighten a weak or forbidden transition, though not one that parity forbids, and can shrink the spread between polarisations.", "Spin–orbit coupling, which is left out, may change the gap and this spectrum.", "The onsets share the error of HSE06's gap. In our one test on a magnet of a 4d or 5d metal HSE06's gap was about 2 eV wider than the measured one, and in 44 magnetic insulators of 3d metals it missed by 0.7 eV on average.", "The remaining notes are on the crystal's structure and ground state.", "The gap in r²SCAN+U may be too narrow, but a U on Mo or W can also open a gap in a crystal that is really a metal.", "r²SCAN+U can choose the wrong magnetic order, or give one to a crystal that really has none."], "caution": "The crystal's structure or ground state is in some doubt; see the notes after the results.", "structure": {"cell": {"a": 5.371, "c": 10.602}, "sites": [["Li", "2c", "1/3", "2/3", 0.25], ["Pb", "2b", 0, 0, 0], ["Mo", "2d", "2/3", "1/3", 0.25], ["F", "12i", 0.0034, 0.3615, 0.1446]], "relaxed_in": "r²SCAN+U (U = 2.7 eV on Mo)", "starting_structure": "a calculated one from the Alexandria database"}, "values": {"refractive_index_at_long_wavelengths": 1.66, "electronic_permittivity": 2.76, "refractive_index_at_589_nm": 1.69, "birefringence_at_long_wavelengths": 0.005, "birefringence_at_589_nm": 0.005, "abbe_number": 35, "onset_of_direct_absorption_at_1_per_μm_eV": 4.03, "onset_above_band_gap_eV": 0.21, "onset_of_direct_absorption_at_10_per_μm_eV": 6.04, "direct_absorption_at_589_nm_per_μm": 0, "efficiency_of_an_ideal_solar_cell_0.5_μm_thick_by_direct_absorption_percent": 0.0}, "ground_state": {"method": "r²SCAN+U", "program": "dft", "energy_above_hull_meV_per_atom": 1, "magnetic_order": "ferromagnetic", "kind_of_order_is_decided_in_this_method": false}, "notes_on_the_results": {"notes": ["Every transition is moved up by 0.01 eV, which makes the least direct gap 3.91 eV, as in HSE06. The band gap in HSE06 is 3.81 eV, and without phonons nothing is absorbed between the two.", "The transition across r²SCAN+U's least direct gap, at M, is weak: its Kane energy 2|p|²/m is 0.07 eV, as a mean over polarisations (0.11 across c and 0.00 along c). The first transition at that point whose mean Kane energy is 1 eV or more lies 2.12 eV higher.", "Some polarisation reaches 1 per μm at 4.00 eV, and at 4.27 eV all of them do, a spread of 0.26 eV. By axis, it is first reached at 4.00 eV across c and 4.27 eV along c.", "Up to 11 eV, the mean ε₂, smoothed by 0.1 eV, has peaks of 0.40 at 5.0 eV, 2.6 at 6.9 eV, 2.6 at 7.8 eV and 4.0 at 8.7 eV.", "The remaining notes are on the crystal's structure and ground state.", "The magnetic order is undecided, since the lowest states are too close to rank with confidence.", "The gap depends on the order: in r²SCAN+U and on the same k-points, another state, with opposed spins and no net moment, has a gap that is 0.27 eV wider."]}, "run_times": {"this_property": ["HSE06 single point with band energies (18 atoms, 32 k-points, bands at 1 k-point, spin-polarised): 34 s on 16 vCPUs (Intel Xeon).", "PBEsol+U single point (18 atoms, 12 k-points, spin-polarised): 6 s on 4 vCPUs (Intel Xeon).", "HSE06 single point (18 atoms, 32 k-points, spin-polarised): 32 s on 16 vCPUs (Intel Xeon).", "r²SCAN+U single point with independent-particle optics (18 atoms, 196 k-points, 142 bands, k·p interpolation between the k-points, spin-polarised): 34 s on 16 vCPUs (Intel Xeon).", "r²SCAN+U single point with independent-particle optics (18 atoms, 196 k-points, 1 k-point for the optics, 42 empty bands, spin-polarised): 23 s on 16 vCPUs (Intel Xeon).", "Together these used 33 vCPU-minutes."]}}